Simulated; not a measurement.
{"formula": "CaY2Zn2", "space_group": "P4/mbm", "property": "orbital make-up of the electronic states", "method": {"name": "r²SCAN, with Löwdin's projections of the states", "program": "our DFT code", "known_error": "In our tests on 61 crystals, our DFT code and VASP agreed within 0.05 eV on a centre and 1 point on a share nine times in ten, but another choice of orbitals often changes a share by 10 to 60% of itself, and typically moves a centre by 0.1 eV, or by 0.3 for an early metal's d and 0.7 for a metal's p."}, "notes": ["Our DFT code projects the states on free atoms' orbitals, made orthogonal by Löwdin's method, and our own script averages over energy, so counts and shares are approximate.", "A shell's centre is the mean energy of the middle 80% of its filled states, over all its element's atoms, and its marks are the means around their 10% and 90% points. Its count includes its share of the bonds, so a formally empty shell has one too.", "In our tests against measurement (in arXiv:1505.05245 and arXiv:2007.11150), r²SCAN put the d states of Zn and Cd 1.6 to 3.2 eV too high.", "Energies are from the Fermi level, and states are counted down to −17 eV. A shell may have gaps between its marks, so its centre is a mean and needn't be a level. Weight in a distant band can pull a mark far out, and the centre too.", "Densities of states are of both spins, and are converged to about 5%, except beside narrow peaks and in dips. Those at the Fermi level are averaged over about 0.1 eV, so beside a steep edge they take in its tail.", "The rest of the states lies in shells that aren't named, such as most elements' outer s, or in no orbital, as between the atoms. Most metals' empty p shells aren't projected on, so their neighbours' counts and shares take in part of that weight.", "The empty d shell of Ca is projected on for the shares, and not for the counts.", "The d shells of Ca and Y are wide enough to take in part of the neighbours' states, so their weight in the filled states and at the Fermi level can be too high."], "caution": "The crystal's structure or ground state is in some doubt; see the notes after the results.", "values": {"filled_shells": {"Y 4d": {"electrons_per_atom": 2.5, "centre_eV": -1.24, "lower_mark_eV": -4.1, "upper_mark_eV": -0.2}, "Zn 3d": {"electrons_per_atom": 9.9, "centre_eV": -7.08, "lower_mark_eV": -7.2, "upper_mark_eV": -7.0}}, "states_at_the_fermi_level_per_eV_per_atom": 0.84, "mean_states_per_eV_per_atom_in_ranges_from_the_fermi_level": {"−1.5 to 0 eV": 0.77, "−0.3 to 0 eV": 1.07, "0 to 0.3 eV": 0.76, "0 to 1.5 eV": 0.96}, "shares_at_the_fermi_level_percent": {"Y 4d": 61, "Ca 3d": 14, "Zn 3d": 1, "the rest": 25}, "states_at_the_fermi_level_per_eV_per_atom_of_its_element": {"Ca 3d": 0.59, "Y 4d": 1.28, "Zn 3d": 0.012}}, "structure": {"cell": {"a": 8.229, "c": 3.846}, "sites": [["Ca", "2a", 0, 0, 0], ["Y", "4h", 0.1635, 0.6635, 0.5], ["Zn", "4g", 0.3718, 0.8718, 0]], "relaxed_in": "r²SCAN", "starting_structure": "a calculated one from the Alexandria database"}, "ground_state": {"method": "r²SCAN", "program": "our DFT code", "energy_above_hull_meV_per_atom": 79, "magnetic_order": "antiferromagnetic"}, "notes_on_the_results": {"notes": ["Within 1.5 eV of the Fermi level the density of states, per eV and atom and averaged over about 0.1 eV, is highest (1.16) at +0.50 eV. Within 1.5 eV of the Fermi level it is lowest (0.26) at the lower end of that range.", "The remaining notes are on the crystal's structure and ground state.", "DFT often gives a metal weak moments that the real one lacks, so this one's may not be real.", "In its magnetic order, a distortion strains the crystal by up to 0.3%, which is averaged out in the structure that is given."]}, "run_times": {"this_property": ["Our DFT code, r²SCAN single point with density of states, 4 runs (10 atoms, 225 k-points, 1,088-point k-mesh for the density of states, spin-polarised): 3.0 to 5.4 min each on 16 vCPUs (Intel Xeon), summing to 16 min.", "Of these, the runs added for the analysis of the shells (methods run: r²SCAN) used 2.3 vCPU-hours.", "Of these, the runs added for the analysis of the Fermi level (methods run: r²SCAN) used 2.1 vCPU-hours.", "A calculation may also rest on runs that weren't added for it."]}}